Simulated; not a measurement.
{"formula": "Ba3Pd3Al", "space_group": "Cmcm", "property": "electric field gradients and quadrupole couplings", "method": {"name": "r²SCAN", "program": "our DFT code", "known_error": "In our tests on 74 crystals, 83 quadrupole couplings of various elements lay typically 10% from the measured ones, and within 25% four times in five, though small ones can be far off."}, "notes": ["The gradients are for atoms at rest. Vzz is the tensor's principal value of largest size. A coupling is the size of eQVzz/h, for the isotope's tabulated quadrupole moment Q (Stone, IAEA, INDC(NDS)-0833, 2021). A site's number counts its element's sites in the structure's order."], "caution": "Some of these results are doubtful; see the notes after them.", "values": {"sites": {"Ba1": {"Vzz_1e21_V_per_m2": -6.99, "asymmetry": 0.58, "isotope": "137Ba", "quadrupole_coupling_size_MHz": 39.9, "highest_NQR_line_MHz": 21.0}, "Ba2": {"Vzz_1e21_V_per_m2": -11.4, "asymmetry": 0.93, "isotope": "137Ba", "quadrupole_coupling_size_MHz": 65.2, "highest_NQR_line_MHz": 37.1}, "Pd1": {"Vzz_1e21_V_per_m2": 11.1, "asymmetry": 0.62, "isotope": "105Pd", "quadrupole_coupling_size_MHz": 177, "highest_NQR_line_MHz": 49.8}, "Pd2": {"Vzz_1e21_V_per_m2": -7.47, "asymmetry": 0.89, "isotope": "105Pd", "quadrupole_coupling_size_MHz": 119, "highest_NQR_line_MHz": 32.1}, "Al": {"Vzz_1e21_V_per_m2": 2.78, "asymmetry": 0.33, "Vzz_axis": "at 88° to its shortest bond (to Pd)", "isotope": "27Al", "quadrupole_coupling_size_MHz": 9.85, "highest_NQR_line_MHz": 2.89}}}, "structure": {"cell": {"a": 4.329, "b": 12.026, "c": 15.24}, "sites": [["Ba", "4c", 0, 0.002, 0.25], ["Ba", "8f", 0, 0.2759, 0.1069], ["Pd", "4c", 0, 0.6911, 0.25], ["Pd", "8f", 0, 0.4396, 0.5786], ["Al", "4a", 0, 0, 0]], "relaxed_in": "r²SCAN", "starting_structure": "a guess, made by putting other elements into a known structure and scaling its cell"}, "ground_state": {"method": "r²SCAN", "program": "our DFT code", "energy_above_hull_meV_per_atom": 52, "magnetic_order": "none"}, "notes_on_the_results": {"notes": ["By Löwdin's projections, Al's p orbital along the axis of Vzz holds 0.64 electrons, and the two across it 0.74 each on average. These counts move charge from anions to cations, so they compare only between sites with like neighbours, and to about 0.03 electron. In our tests an imbalance of under 0.2 electron followed the gradient poorly.", "The gradient at Pd1 and Pd2 is what is left of large parts that cancel. In our repeats of gradients over 0.3 × 10²¹ V/m² that passed our other checks, our DFT code's and VASP's sizes differed by over a quarter at 3 of 36 sites of Pd and 12 of 55 of Pt.", "At Ba1, Ba2, Pd1 and Pd2, a coarser mesh of k-points may change the gradient by up to a quarter, or by 0.04 × 10²¹ V/m² where it is small.", "Where the asymmetry is near 1, Vzz's sign and axis say little."]}, "run_times": {"this_property": ["Our DFT code, r²SCAN single point with electric field gradients, 2 runs (14 atoms): 13 s (240 k-points) and 22 s (480 k-points) on 16 vCPUs (Intel Xeon).", "Our DFT code, r²SCAN single point (14 atoms, 240 k-points): 19 s on 16 vCPUs (Intel Xeon).", "Together these used 14 vCPU-minutes."]}}